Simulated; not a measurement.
{"material": "R-3m LiPb(01-12) on Pm-3m VTc(110)", "family": "joints between two conductors", "design": {"substrate": "VTc", "film": "LiPb", "fit": 1}, "method": "One abrupt interface between two stoichiometric slabs in vacuum, at 0 K, with the film strained to the substrate. Indices are on the axes of each space group's standard setting. Each crystal was relaxed beforehand in r²SCAN+rVV10 in VASP. The learned potential PET-MAD ranked its faces and endings, and with D3 chose the arrangement, and but for magnetic metals and some other magnets set the film's thinning and inner displacements and each slab's far face, which DFT holds as they are. r²SCAN+rVV10 in our DFT code (PAW, 480 eV, dipole correction) relaxed up to 6 Å on each side of the interface, and the same atoms of each slab alone, for up to three pairs of endings. The values are those of the pair with the highest work of separation less the cost of its two cuts, which is the potential's less what the bare slabs gain in DFT.", "check_against_measurements": {"summary": "The works were compared with published values for 30 pairs. The 6 pairs of solid elements, whose values rest on estimated surface energies, were 0.27 J/m² off (root mean square), but the 24 of a metal on a carbide, nitride or boride, mostly measured as liquid drops and then raised by 28% (the median by which the solid metals' calculated surface energies exceed their liquids' measured surface tensions), were 1.3 J/m² too high on average, and their differences hardly beat predicting none (1.15 against 1.26 J/m²). The work functions of 41 faces, nearly all of elements, were 0.31 eV off, and 0.11 eV too low on average. Works between other compounds, and the distance, are unchecked. About a fifth of the library was added after this comparison: most of its magnets, ordered alloys and semimetals, every crystal of over 24 atoms, and those with Pr, Nd or a noble gas.", "properties": {"work of separation": {"bar": "missed, with an error in a change of 1.18 J/m², against a bar of 0.45 and 1.44 for predicting no change", "least_change_taken_as_resolved": "1.45 J/m²"}, "contact potential": {"bar": "missed, with an error in a change of 0.41 eV, against a bar of 0.30 and 0.82 for predicting no change", "least_change_taken_as_resolved": "0.45 eV"}}}, "warnings": ["Nothing tests how far the two crystals would react in time, or whether this interface could be grown. Other faces, endings or oxygen contents can give very different values."], "substrate": {"formula": "VTc", "space_group": "Pm-3m", "lattice_lengths_A": [3.003, 3.003, 3.003], "face": "(110)", "cells_in_the_ending": 1, "outer_planes_before_relaxing": "VTc, VTc at 2.1 Å", "on_the_relaxed_bare_face": "each element's outermost atom lies at a depth of 0.0 Å for Tc and 0.0 Å for V", "bare_work_function_eV": 4.85}, "film": {"formula": "LiPb", "space_group": "R-3m", "lattice_lengths_A": [4.973, 4.973, 6.115], "face": "(01-12)", "cells_in_the_ending": 1, "outer_planes_before_relaxing": "LiPb, LiPb at 2.5 Å", "on_the_relaxed_bare_face": "each element's outermost atom lies at a depth of 0.0 Å for Li and 0.1 Å for Pb", "note": "The lattice lengths are the unstrained crystal's, and the bare levels the strained film's.", "bare_work_function_eV": 3.79}, "fit": "3 cells of LiPb(01-12) on 4 of VTc(110), with [2-201] along [001], in 51.0 Å² and 78 atoms; the film is strained by −1.4% and −1.5% in the plane and +1.8% along its normal", "values": {"work_of_separation_J_per_m2": 2.5, "shortest_distance_across_A": 2.78, "contact_potential_eV": -1.06}, "standard_errors": {}, "definitions": {"work_of_separation_J_per_m2": "The energy to part the interface into two relaxed slabs, with the film still strained.", "shortest_distance_across_A": "The shortest distance between an atom of the substrate and one of the film.", "contact_potential_eV": "The film's work function less the substrate's, on the bare faces that join."}, "search": ["the learned potential PET-MAD, with D3's dispersion, relaxed 32 placings, and has a work of separation of 2.67 J/m² for this one", "VTc ends, before relaxing and in one cell of its face, in VTc, VTc at 2.1 Å", "LiPb ends, before relaxing and in one cell of its face, in LiPb, LiPb at 2.5 Å"], "other_endings": [], "bonding": "shortest distance across 2.78 Å (Li–Tc, the film's atom first); contacts within 1.17 times their covalent radii and 0.7 Å of both atoms' shortest: Li–Tc 7.8 per nm² at 2.78–2.97 Å, Pb–Tc 11.8 per nm² at 2.82–3.17 Å, Pb–V 7.8 per nm² at 2.87 Å, Li–V 7.8 per nm² at 2.91–2.93 Å", "structure": {"cell_A": [[6.006, 0.0, 0.0], [0.0, 8.494, 0.0], [0.0, 0.0, 36.0]], "symbols": "V Tc V Tc V Tc V Tc V Tc V Tc V Tc V Tc V Tc V Tc V Tc V Tc V Tc V Tc V Tc V Tc V Tc V Tc V Tc V Tc V Tc V Tc V Tc V Tc Li Pb Li Pb Li Pb Li Pb Li Pb Li Pb Li Pb Li Pb Li Pb Li Pb Li Pb Li Pb Li Pb Li Pb Li Pb", "substrate_atoms": 48, "positions_from_the_learned_potential_A": [[0.01, 2.12, 6.57], [1.51, 8.49, 6.6], [0.0, 8.49, 8.6], [1.5, 2.12, 8.63], [6.01, 2.12, 10.72], [1.5, 8.49, 10.72], [0.0, 8.49, 12.81], [1.5, 2.12, 12.82], [6.0, 2.13, 14.92], [1.5, 0.0, 14.92], [6.0, 0.03, 16.96], [1.47, 2.15, 16.99], [0.01, 6.37, 6.57], [1.51, 4.24, 6.6], [0.0, 4.24, 8.6], [1.5, 6.37, 8.63], [6.01, 6.37, 10.72], [1.5, 4.25, 10.72], [6.0, 4.25, 12.81], [1.5, 6.37, 12.82], [6.01, 6.37, 14.95], [1.5, 4.25, 14.9], [0.04, 4.22, 16.99], [1.54, 6.35, 16.98], [3.01, 2.12, 6.57], [4.51, 8.49, 6.6], [3.01, 8.49, 8.6], [4.51, 2.12, 8.63], [3.0, 2.12, 10.72], [4.51, 8.49, 10.72], [3.0, 0.0, 12.81], [4.5, 2.12, 12.83], [3.0, 2.13, 14.95], [4.51, 0.0, 14.93], [3.02, 8.46, 16.96], [4.49, 2.13, 17.02], [3.01, 6.37, 6.57], [4.51, 4.24, 6.6], [3.01, 4.24, 8.6], [4.51, 6.37, 8.63], [3.0, 6.37, 10.72], [4.51, 4.25, 10.72], [3.0, 4.25, 12.81], [4.51, 6.37, 12.83], [3.01, 6.37, 14.92], [4.51, 4.25, 14.93], [2.98, 4.28, 17.0], [4.53, 6.37, 17.02], [3.51, 7.08, 29.43], [0.5, 7.08, 29.42], [5.51, 5.66, 26.86], [4.51, 8.49, 26.95], [3.51, 7.06, 24.39], [0.51, 7.06, 24.39], [5.48, 5.61, 21.86], [4.52, 8.48, 21.88], [3.16, 6.8, 19.36], [0.25, 7.03, 19.37], [5.51, 1.41, 29.43], [2.51, 1.41, 29.42], [1.5, 8.49, 26.86], [0.5, 2.83, 26.95], [5.51, 1.4, 24.39], [2.51, 1.4, 24.39], [1.51, 8.48, 21.81], [0.57, 2.8, 22.03], [5.86, 1.68, 19.36], [2.77, 1.48, 19.37], [1.51, 4.25, 29.43], [4.51, 4.25, 29.42], [3.51, 2.83, 26.86], [2.51, 5.66, 26.95], [1.51, 4.23, 24.39], [4.51, 4.23, 24.39], [3.56, 2.86, 21.86], [2.46, 5.66, 22.03], [1.51, 4.25, 19.46], [4.51, 4.25, 19.39]], "relaxed_positions_A": [[0.01, 2.12, 6.57], [1.51, 8.49, 6.6], [0.0, 8.49, 8.6], [1.5, 2.12, 8.63], [6.01, 2.12, 10.72], [1.5, 8.49, 10.72], [0.0, 8.49, 12.84], [1.5, 2.12, 12.84], [6.0, 2.13, 14.95], [1.5, -0.0, 14.96], [6.0, 0.03, 17.02], [1.48, 2.14, 17.03], [0.01, 6.37, 6.57], [1.51, 4.24, 6.6], [0.0, 4.24, 8.6], [1.5, 6.37, 8.63], [6.01, 6.37, 10.72], [1.5, 4.25, 10.72], [6.01, 4.25, 12.83], [1.5, 6.37, 12.84], [6.01, 6.37, 14.97], [1.5, 4.25, 14.94], [0.04, 4.22, 17.0], [1.53, 6.35, 17.03], [3.01, 2.12, 6.57], [4.51, 8.49, 6.6], [3.01, 8.49, 8.6], [4.51, 2.12, 8.63], [3.0, 2.12, 10.72], [4.51, 8.49, 10.72], [3.0, 0.0, 12.84], [4.5, 2.12, 12.85], [3.0, 2.12, 14.97], [4.51, -0.0, 14.97], [3.01, 8.46, 17.02], [4.48, 2.12, 17.06], [3.01, 6.37, 6.57], [4.51, 4.24, 6.6], [3.01, 4.24, 8.6], [4.51, 6.37, 8.63], [3.0, 6.37, 10.72], [4.51, 4.25, 10.72], [3.0, 4.24, 12.83], [4.51, 6.37, 12.85], [3.01, 6.37, 14.95], [4.51, 4.25, 14.96], [2.96, 4.28, 17.0], [4.53, 6.37, 17.06], [3.51, 7.09, 29.55], [0.5, 7.09, 29.54], [5.51, 5.67, 26.99], [4.51, 8.5, 27.07], [3.51, 7.07, 24.51], [0.51, 7.07, 24.51], [5.46, 5.6, 21.97], [4.51, 8.49, 21.98], [3.18, 6.83, 19.45], [0.24, 7.03, 19.45], [5.51, 1.42, 29.55], [2.51, 1.42, 29.54], [1.51, 8.5, 26.99], [0.5, 2.84, 27.07], [5.51, 1.41, 24.51], [2.51, 1.41, 24.51], [1.51, 8.49, 21.94], [0.59, 2.82, 22.11], [5.84, 1.66, 19.45], [2.77, 1.46, 19.45], [1.51, 4.26, 29.55], [4.51, 4.26, 29.54], [3.51, 2.84, 26.99], [2.51, 5.67, 27.07], [1.51, 4.24, 24.51], [4.51, 4.24, 24.51], [3.58, 2.88, 21.97], [2.44, 5.67, 22.11], [1.5, 4.24, 19.52], [4.51, 4.24, 19.42]], "largest_force_eV_per_A": 0.023}, "run_times": ["structure search with the learned potential PET-MAD and D3 (78 atoms): 85 s on 16 vCPUs (AMD EPYC).", "r²SCAN+rVV10 relaxation of a slab in our DFT code, 3 runs (30 to 78 atoms): 64 to 172 s each on 16 vCPUs (Intel Xeon).", "r²SCAN+rVV10 single point of a slab in our DFT code, 3 runs (30 to 78 atoms): 42 to 184 s each on 16 vCPUs (Intel Xeon)."]}